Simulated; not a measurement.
{"formula": "W2Al3Ge", "space_group": "P1", "property": "relaxed structure and formation energy", "method": {"name": "r²SCAN", "program": "our DFT code", "known_error": "On alloys and other crystals with few anions or none in our tests, it missed measured formation enthalpies by 0.05 eV per atom and volumes by 1.5% on average. Its competing phases and elements may have used any of our builds. Put on one zero, their energies agreed within 0.13 meV per atom in nine of ten, but about one magnetic run in fifty ended in another state."}, "notes": ["The values with spin–orbit coupling rest on a further run, with no atom moved. All the others leave it out. In our tests on six compounds, our DFT code and VASP differed by 0.01 eV per atom on average in the coupling's effect on the formation energy.", "The hull is built from a list of measured and predicted phases of these elements, in the same method. Most of those were relaxed by a learned potential and then loosely by DFT, which in a few left the potential's cell as it was.", "In our tests the cohesive energies of 22 transition metals missed by 0.4 eV per atom on average, and a compound carries its elements' errors in proportion.", "The states at the Fermi level are averaged over about 0.1 eV.", "A label such as W1 counts that element's sites, in the structure's order.", "The formation energy is relative to bcc W, fcc Al and diamond Ge.", "Our list of phases has no other structure of this formula, so none was compared."], "values": {"formation_energy_eV_per_atom": -0.092, "energy_above_hull_meV_per_atom": 48, "cohesive_energy_eV_per_atom": 5.19, "band_gap_eV": 0.0, "states_at_fermi_level_per_eV_per_atom": 0.23, "unenhanced_sommerfeld_coefficient_mJ_per_K2_per_mol_of_atoms": 0.53, "density_g_per_cm3": 9.61, "volume_Å3_per_atom": 15.01, "magnetic_order": "none", "formation_energy_with_spin_orbit_eV_per_atom": -0.078, "band_gap_with_spin_orbit_eV": 0.0, "states_at_fermi_level_with_spin_orbit_per_eV_per_atom": 0.25, "dimensions_of_bonding": 3, "is_polar": true, "nearest_neighbours_Å": {"Al–Al": 2.61, "Al–Ge": 2.62, "W–Ge": 2.62, "W–Al": 2.63}, "neighbours": {"W1": "4 Ge at 2.62 to 2.81 Å, 6 Al at 2.63 to 2.85 Å and 3 W (1 at 3.05, 1 at 3.13 and 1 at 3.42 Å)", "W2": "4 Ge at 2.62 to 2.81 Å, 6 Al at 2.63 to 2.84 Å and 4 W at 3.05 to 3.52 Å", "W3": "2 Ge at 2.62 and 2.63 Å, 8 Al at 2.65 to 2.80 Å and 2 W at 3.02 and 3.14 Å", "W4 and W5": "1 Ge at 2.62 to 2.64 Å, 9 Al at 2.65 to 2.81 Å and 2 W at 2.87 to 3.13 Å", "W6": "7 Al at 2.65 to 2.85 Å, 3 Ge (1 at 2.77, 1 at 2.79 and 1 at 2.80 Å) and 2 W at 3.02 and 3.05 Å [cuboctahedron]", "Al1": "5 Al at 2.61 to 2.81 Å, 5 W at 2.65 to 2.80 Å and 2 Ge at 3.06 and 3.08 Å", "Al2 and Al7": "6 Al at 2.62 to 2.87 Å, 5 W at 2.67 to 2.80 Å and 1 Ge at 3.05 to 3.07 Å", "Al3 and Al9": "5 W at 2.65 to 2.81 Å, 6 Al at 2.66 to 3.11 Å and 1 Ge at 2.64 to 2.66 Å", "Al4 and Al6": "3 Al (1 at 2.61 to 2.62 and 2 at 3.11 to 3.21 Å), 5 W at 2.63 to 2.85 Å and 4 Ge at 2.66 to 2.82 Å", "Al5": "4 Al (2 at 2.63 to 2.64 and 2 at 3.07 to 3.08 Å), 5 W (2 at 2.66, 2 at 2.76 and 1 at 2.85 Å) and 3 Ge (1 at 2.76, 1 at 2.80 and 1 at 2.81 Å)", "Al8": "2 Ge at 2.62 and 2.66 Å, 5 W at 2.65 to 2.80 Å and 5 Al at 2.77 to 3.12 Å", "Ge1": "5 W at 2.63 to 2.80 Å and 7 Al at 2.66 to 3.06 Å [cuboctahedron]", "Ge2 and Ge3": "5 W at 2.62 to 2.81 Å and 6 Al at 2.62 to 3.08 Å"}, "shortest_distances_of_other_pairs_Å": {"Ge–Ge": 3.18}, "lowest_mixture_of_other_formulas": [{"formula": "W3Al8", "space_group": "C2/m", "share_of_atoms": 0.611, "formation_energy_eV_per_atom": -0.2, "structure_is_by_analogy": true}, {"formula": "W3Al", "space_group": "Pm-3n", "share_of_atoms": 0.222, "formation_energy_eV_per_atom": -0.082, "structure_is_by_analogy": true}, {"formula": "Ge", "share_of_atoms": 0.167}], "energy_above_that_mixture_meV_per_atom": 48}, "structure": {"cell": {"a": 4.825, "b": 4.837, "c": 13.36, "alpha": 90.49, "beta": 90.79, "gamma": 60.06}, "sites": [["W", "1a", 0, 0, 0], ["W", "1a", -0.0056, 0.4479, 0.8399], ["W", "1a", 0.5428, 0.4457, 0.6688], ["W", "1a", 0.5663, 0.4425, 0.1713], ["W", "1a", 0.9561, 0.4428, 0.3359], ["W", "1a", 0.9639, 0.0157, 0.5039], ["Al", "1a", 0.211, 0.1132, 0.6698], ["Al", "1a", 0.2347, 0.1053, 0.1712], ["Al", "1a", 0.2865, 0.7807, 0.3365], ["Al", "1a", 0.3404, 0.3199, 0.0049], ["Al", "1a", 0.3028, 0.3365, 0.5026], ["Al", "1a", 0.334, 0.788, 0.835], ["Al", "1a", 0.6237, 0.1072, 0.3356], ["Al", "1a", 0.8746, 0.7775, 0.6705], ["Al", "1a", 0.8986, 0.7812, 0.1699], ["Ge", "1a", 0.6344, 0.6773, 0.5027], ["Ge", "1a", 0.6606, 0.1179, 0.8346], ["Ge", "1a", 0.6672, 0.6622, 0.0054]], "relaxed_in": "r²SCAN", "before_relaxation": {"source": "a calculated one from the Materials Project", "space_group": "P1", "cell": {"a": 4.858, "b": 4.865, "c": 13.46, "alpha": 89.83, "beta": 89.97, "gamma": 60.09}, "sites": [["W", "1a", 0, 0, 0], ["W", "1a", 0.0022, 0.4415, 0.8403], ["W", "1a", 0.551, 0.4419, 0.6698], ["W", "1a", 0.5589, 0.4405, 0.1676], ["W", "1a", 0.9917, 0.4349, 0.34], ["W", "1a", 0.9954, 0.0004, 0.5016], ["Al", "1a", 0.2153, 0.1102, 0.6699], ["Al", "1a", 0.2202, 0.1113, 0.172], ["Al", "1a", 0.3296, 0.7738, 0.3351], ["Al", "1a", 0.3416, 0.3122, 0.005], ["Al", "1a", 0.3433, 0.3086, 0.5035], ["Al", "1a", 0.3434, 0.7839, 0.8349], ["Al", "1a", 0.6566, 0.1077, 0.3341], ["Al", "1a", 0.8824, 0.7748, 0.6698], ["Al", "1a", 0.8872, 0.7787, 0.1711], ["Ge", "1a", 0.6629, 0.6591, 0.504], ["Ge", "1a", 0.6673, 0.1137, 0.8346], ["Ge", "1a", 0.667, 0.6622, 0.0047]]}}, "notes_on_the_results": {"notes": ["DFT reaches this structure both by itself and after a learned potential has taken the relaxation's first steps. No distortion of lower symmetry was looked for, except any that an order of spins or orbitals brings, so the crystal may be unstable against one.", "No lower state came from starting with parallel spins."]}, "run_times": {"relaxation_and_ground_state": ["The learned potential PET-MAD, first guess at the structure, which DFT may not use (18 atoms): 16 s on 4 vCPUs (AMD EPYC).", "Our DFT code, r²SCAN single point, 6 runs (18 atoms): from 13 s (160 k-points, light settings) to 36 s (360 k-points) on 16 vCPUs (AMD EPYC), summing to 2.2 min.", "Our DFT code, r²SCAN relaxation, 2 runs (18 atoms): 16 s (60 k-points, 5 steps) and 53 s (192 k-points, 8 steps) on 16 vCPUs (AMD EPYC).", "Our DFT code, r²SCAN single point with band energies (18 atoms, 192 k-points, bands at 452 k-points): 50 s on 16 vCPUs (AMD EPYC).", "Our DFT code, r²SCAN single point with density of states (18 atoms, 72 k-points, 576-point k-mesh for the density of states): 40 s on 16 vCPUs (AMD EPYC).", "Our DFT code, r²SCAN+SOC single point with density of states (18 atoms, 72 k-points, 576-point k-mesh for the density of states): 2.3 min on 16 vCPUs (AMD EPYC).", "Together these used 1.9 vCPU-hours."]}}